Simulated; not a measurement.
{"step": "C2H5* + O* → CH3CH* + OH*", "face": "Mo(110)", "about": "Part of a network of reactions for the thermal atomic layer deposition of Mo on itself. The slab was cut from the crystal at rev-vdW-DF2's lattice (a = 3.149 Å), and is 6.7 Å thick, with its lowest 50% of atoms held. In rev-vdW-DF2's tests of this slab with Cl, CO and an adatom, a finer k-mesh than the energies' moved an energy of adsorption by up to 0.03 eV (1.5%), a wider cell (where the site was the same) by 0.02 eV (0.8%), and more held layers by 0.02 eV (0.9%), where the percentages are of those energies' mean size. ", "method": "Plane-wave PAW DFT in our DFT code. rev-vdW-DF2 made the structures and vibrations, from starts that learned potentials proposed, and r²SCAN+rVV10, optB88-vdW and RPBE are single points on those structures. optB88-vdW is close kin to rev-vdW-DF2, so their agreement shows little, and RPBE has no dispersion, so it binds large fragments too weakly. A star marks what is adsorbed. Each fragment is alone in its cell on a clean face, where a film that grows is crowded and rough. Energies are electronic, with no zero-point energy unless they say so. The slab is Mo64, with its lowest 32 atoms held, in a cell of 1.12 nm² by 25 Å, with a dipole correction. Its k-mesh is 2×2 shifted for structures and 3×3 for energies, which are extrapolated from a Gaussian smearing of 0.2 eV. Each energy had a search for lower electronic states. rev-vdW-DF2's also tested for a magnet, and the other methods have spin only where it found one. Wavenumbers are with the slab held still, so by the reduced mass the stretch of a bond to one of its atoms is too low, by up to about half where that atom is much the lighter. Reactants and products are each at their lowest found, and apart, from runs that aren't among those timed here. Atoms count as bonded within 1.22 times the sum of their covalent radii plus 0.1 Å, and hollows of different stacking aren't told apart.", "search": "The learned potential PET-MAD began 18 scans and 40 guesses with the bonds half made, and refined the lowest, which it also tried at 24 other places. Another learned potential climbed from 32 copies of the lowest tops. DFT tried 4 of the lowest paths, and a lower one may exist. Moves between sites and conformers are taken to be faster than the step. One calculator jumped between all these structures, which is the likely cause of any warning on its trajectory's energy.", "known_errors": ["Against 15 barriers of small molecules on Ru, Rh, Ir and NiAl, derived from measurements (three are those of functionals that match molecular beams, one of them RPBE), the mean absolute error was 0.41 eV (46% of the mean size) in rev-vdW-DF2, 0.50 (55%) in r²SCAN+rVV10, 0.35 (39%) in optB88-vdW and 0.16 (18%) in RPBE. On average rev-vdW-DF2 put the 7 from the gas 0.56 eV (77%) too low, the 5 splittings on the surface 0.29 eV (31%) too low and the 3 recombinations 0.28 eV (22%) too high. In rev-vdW-DF2, 29 differences between them of over 0.2 eV (0.87 on average) were 58% off, and 86% had the right sign. So rev-vdW-DF2 missed our pass mark (0.2 eV and 25%, with differences under 50% off and 85% right in sign). RPBE met it. Trends between faces are barely tested. No measured case had a halogen, a precursor or a large ligand, or was on Mo or a silicide.", "A random 162 steps were searched again on PET-MAD alone, about three times as hard and from another seed. In rev-vdW-DF2 its top was over 0.1 eV lower (about 14% of a typical barrier) in 24, and that much higher in 11. Only 10 of the lower ones were converged saddles that lead to the products, and those were at most 0.5 eV lower.", "As a test of the program alone, VASP made r²SCAN+rVV10 single points on the same structures for 1099 steps of smaller fragments without spin. Its barriers differed from our DFT code's by a mean 0.004 eV (0.6% of their mean size), and by at most 0.03."], "outcome": "The top is a saddle that was converged on DFT's forces, with a negative curvature along its mode. DFT relaxations from its two sides gave the structures before and after it. Those could stop at 0.05 eV/Å, so either may be a shelf and no true minimum.", "top_above_the_reactants_eV": {"rev-vdW-DF2": 1.34, "r²SCAN+rVV10": 1.41, "optB88-vdW": 1.4, "RPBE": 1.41, "range": "0.07 eV, 5% of their mean size (0.07 eV without RPBE)"}, "reaction_energy_eV": {"rev-vdW-DF2": 0.77, "r²SCAN+rVV10": 0.79, "optB88-vdW": 0.79, "RPBE": 0.82, "range": "0.05 eV, 6% of their mean size (0.02 eV without RPBE)", "signs": "agree"}, "rates": {"about": "By transition-state theory, at kT/h over the highest in free energy of the top and the two sides, with no tunnelling, diffusion or count of equivalent paths. Where two fragments meet, a constant is per site, and is to be multiplied by both coverages. The adsorbate's atoms vibrate harmonically on a rigid slab, with imaginary modes and those under 50 cm⁻¹ raised to that, which understates the entropy of what is loosely bound.", "°C": [200, 300, 400], "forward": {"rev-vdW-DF2_zero_point_change_to_the_top_eV": -0.14, "rev-vdW-DF2_prefactor_over_the_top_at_300_°C_per_s": "6.4e+12", "log10_rate_constant_per_s": {"rev-vdW-DF2": [0.0, 2.3, 3.9], "r²SCAN+rVV10": [-0.8, 1.6, 3.3], "optB88-vdW": [-0.7, 1.7, 3.4], "RPBE": [-0.8, 1.6, 3.3], "range": [0.8, 0.7, 0.6], "range_without_RPBE": [0.8, 0.7, 0.6]}}, "backward": {"rev-vdW-DF2_zero_point_change_to_the_top_eV": -0.1, "rev-vdW-DF2_prefactor_over_the_top_at_300_°C_per_s": "5.1e+12", "log10_rate_constant_per_s": {"rev-vdW-DF2": [7.8, 8.7, 9.3], "r²SCAN+rVV10": [7.2, 8.1, 8.8], "optB88-vdW": [7.3, 8.2, 8.9], "RPBE": [7.5, 8.5, 9.1], "range": [0.6, 0.6, 0.5], "range_without_RPBE": [0.6, 0.6, 0.5]}}}, "in_rev-vdW-DF2": {"apart": {"C2H5*": "C to 3 Mo; H to 1 Mo (×3); C to 1 Mo", "O*": "O to 3 Mo", "CH3CH*": "C to 3 Mo; H to 1 Mo (×2); C to 1 Mo", "OH*": "O to 3 Mo"}, "along_the_path": {"before": {"eV_against_the_top_on_the_structures_mesh": -1.19, "parting_C1–H3_Å": 1.12, "forming_H3–O8_Å": 2.3, "bonded": "C to 3 Mo; H to 1 Mo (×2); C to 1 Mo; O to 3 Mo"}, "top": {"eV_against_the_top_on_the_structures_mesh": 0.0, "parting_C1–H3_Å": 1.56, "forming_H3–O8_Å": 1.22, "bonded": "C to 3 Mo; H to 1 Mo (×3); C to 1 Mo; O to 3 Mo"}, "after": {"eV_against_the_top_on_the_structures_mesh": -0.54, "parting_C1–H3_Å": 3.17, "forming_H3–O8_Å": 0.97, "bonded": "C to 3 Mo; H to 1 Mo (×2); C to 1 Mo; O to 3 Mo"}}, "at_the_top": {"bonds_to_the_slab_Å": {"C1–Mo(s)": [2.19, 2.3, 2.33], "H2–Mo(s)": [2.02], "H3–Mo(s)": [1.98], "C4–Mo(s)": [2.54], "H5–Mo(s)": [2.04], "O8–Mo(s)": [2.11, 2.11, 2.23]}, "own_bonds_Å": {"C1–H2": 1.16, "C1–C4": 1.52, "C4–H5": 1.17, "C4–H6": 1.1, "C4–H7": 1.1, "H3–O8": 1.22}, "bader_charge_e": -1.45, "bader_charges_e": {"C1": -0.7, "H2": -0.04, "H3": 0.4, "C4": -0.03, "H5": -0.05, "H6": 0.04, "H7": 0.04, "O8": -1.11}, "work_function_eV": {"clean": 4.84, "with_it": 4.37}, "d_band_centre_of_the_bonded_atoms_when_clean_eV": -0.21, "largest_move_of_a_slab_atom_Å": 0.15, "wavenumbers_cm-1": "1412i 140 188 231 307 315 332 404 454 477 689 962 981 1044 1108 1261 1316 1390 1477 1519 2267 2353 2950 3015", "structure_Å": "C1 0.00 0.00 1.60; H2 0.15 1.09 1.94; H3 1.54 -0.14 1.81; C4 -0.96 -0.64 2.58; H5 -1.93 -1.09 2.12; H6 -0.52 -1.49 3.12; H7 -1.38 0.09 3.29; O8 2.67 0.04 1.39; Mo(s) -1.53 -0.89 0.12; Mo(s) 1.20 -0.98 0.06; Mo(s) 0.10 1.71 0.03; Mo(s) 3.95 -0.97 0.05; Mo(s) 2.93 1.66 0.07"}}, "run_times": ["a search for a fragment's poses with the learned potential PET-MAD (71 atoms): 98 s on 16 vCPUs (AMD EPYC).", "a search for a step's saddles with the learned potential PET-MAD (72 atoms): 1,213 s on 16 vCPUs (AMD EPYC).", "rev-vdW-DF2 search for a saddle and its ends in our DFT code, with the learned potential PET-MAD choosing the steps, 2 runs (72 atoms): 478 to 634 s each on 16 vCPUs (AMD EPYC).", "rev-vdW-DF2 relaxation of a slab in our DFT code (64 atoms): 29 s on 16 vCPUs (AMD EPYC).", "rev-vdW-DF2 single point on a slab in our DFT code, with a search for lower electronic states, 3 runs (64 to 72 atoms): 20 to 304 s each on 16 vCPUs (AMD EPYC).", "r²SCAN+rVV10 single point on a slab in our DFT code, with a search for lower electronic states, 2 runs (64 to 72 atoms): 151 to 166 s each on 16 vCPUs (AMD EPYC).", "optB88-vdW single point on a slab in our DFT code, with a search for lower electronic states, 2 runs (64 to 72 atoms): 41 to 74 s each on 16 vCPUs (AMD EPYC, Intel Xeon).", "RPBE single point on a slab in our DFT code, with a search for lower electronic states, 2 runs (64 to 72 atoms): 35 to 45 s each on 16 vCPUs (AMD EPYC).", "searches for saddles and their ends with a learned potential, and not DFT (72 atoms): 16 s on one shared H100.", "rev-vdW-DF2 force constants of an adsorbate by finite differences in our DFT code, 2 runs (72 atoms): 299 to 361 s each on 16 vCPUs (AMD EPYC)."]}